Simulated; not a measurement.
{"formula": "In2Se2S", "space_group": "I4_1md", "property": "lattice thermal conductivity", "of": {"temperature_K": 300}, "method": {"name": "the phonons' Boltzmann equation by relaxation times, with three-phonon and isotope scattering, and wave-like tunnelling between branches, on forces from r²SCAN+rVV10", "program": "The DFT code and phono3py 4.13, with our own scripts for the force constants", "known_error": "In our tests near 300 K, some in PBEsol, crystals that were too anharmonic for this method or had imaginary modes came out at 0.3 to 4 times the measured value."}, "notes": ["The crystal is taken as perfectly ordered, and any mixing of its elements on one kind of site, as in a solid solution, would usually lower the conductivity, and greatly if their masses differ widely.", "Wavevectors q are in the reciprocal axes of the conventional cell.", "The remaining notes are on the crystal's structure and ground state.", "The gap in r²SCAN+rVV10 is typically 20 to 30% too narrow, by our tests."], "caution": "Some of these results are doubtful; see the notes after them.", "structure": {"cell": {"a": 7.421, "c": 11.952}, "sites": [["In", "8b", 0, 0.2388, 0], ["Se", "8b", 0, 0.24, 0.2171], ["S", "4a", 0, 0, 0.6297]], "relaxed_in": "r²SCAN+rVV10", "starting_structure": "a calculated one from the Alexandria database"}, "values": {"conductivity_W_per_m_K": null}, "ground_state": {"method": "r²SCAN+rVV10", "program": "dft", "energy_above_hull_meV_per_atom": 86, "magnetic_order": "none"}, "notes_on_the_results": {"notes": ["The conductivity isn't settled, since the fitted force constants give imaginary phonons, among them one of 3i cm⁻¹ at q = (2/9, 0, 0) (in the Brillouin zone of I4_1md), moving the atoms mostly perpendicular to c, with 52% of its kinetic energy on In, 37% on Se and 11% on S, which may be the fit's error or a real instability.", "With the imaginary modes simply left out, phono3py gives 1.8 W/(m K) at 300 K, as a mean over directions, with principal values from 1.5 to 1.9. That is by relaxation times and tunnelling, and without four-phonon scattering. It may be far off, and counts as no value. In our test in DFT, five real crystals with modes of up to 110i cm⁻¹ came out at 0.3 to 1.9 times their measured conductivities.", "In its harmonic spectrum, by frozen waves, a mode at Γ or on the zone's boundary is too soft, beside the calculation's noise, to be sure of its frequency or that it's real."]}, "run_times": {"this_property": ["Drawing of randomly displaced supercells: 1 s on 4 vCPUs (AMD EPYC).", "r²SCAN+rVV10 single point, 122 runs: from 7 s (30 atoms, 6 k-points) to 39 s (50 atoms, 12 k-points) on 16 vCPUs, summing to 33 min.", "r²SCAN+rVV10 single point, 10 runs (30 atoms, 4 k-points): 19 to 25 s each on 4 vCPUs (AMD EPYC), summing to 3.5 min.", "r²SCAN DFPT permittivity and Born charges with their ground state (10 atoms, 75 k-points, further k-points of its own for the field's response): 24 s on 16 vCPUs (AMD EPYC).", "phono3py, harmonic phonons, after a fit of force constants to given forces (10 atoms, 810 q-points): 34 s on 16 vCPUs (Intel Xeon).", "phono3py, phonon Boltzmann transport by relaxation times with three-phonon scattering, after a fit of force constants to given forces (10 atoms, 810 q-points): 65 s on 16 vCPUs (Intel Xeon).", "Together these used 9.7 vCPU-hours."]}}